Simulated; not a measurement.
{"formula": "C4H2N2O2STl2", "space_group": "P2_1/c", "property": "electric field gradients and quadrupole couplings", "method": {"name": "r²SCAN+rVV10", "program": "dft", "known_error": "In our tests on 74 crystals, 83 quadrupole couplings of various elements lay typically 10% from the measured ones, and within 25% four times in five, though small ones can be far off."}, "notes": ["The gradients are for atoms at rest. Vzz is the tensor's principal value of largest size. A coupling is the size of eQVzz/h, for the isotope's tabulated quadrupole moment Q (Stone, IAEA, INDC(NDS)-0833, 2021). A site's number counts its element's sites in the structure's order.", "Spin–orbit coupling is left out, which can move the gradients at and beside Tl. In our tests it moved some heavy elements' by next to nothing, and Bi's in Bi₂Se₃ by over half.", "We haven't compared a gradient at Tl1 and Tl2 with measurement, so the known error doesn't cover it.", "Our tests had no ²H, and no ¹⁴N in a molecule. Where water or a CH₃, NH₃ or NH₄ group turns, a measured coupling is an average, and can be far smaller.", "The remaining notes are on the crystal's structure and ground state.", "The gap in r²SCAN+rVV10 is typically 20 to 30% too narrow, by our tests.", "With spin–orbit coupling a gap in r²SCAN+rVV10 is usually too narrow, so it needn't be nearer the real one than the gap without."], "caution": "Some of these results are doubtful; see the notes after them.", "values": {"sites": {"Tl1": {"Vzz_1e21_V_per_m2": 9.3, "asymmetry": 0.96}, "Tl2": {"Vzz_1e21_V_per_m2": 7.82, "asymmetry": 0.48}, "C1": {"Vzz_1e21_V_per_m2": 3.04, "asymmetry": 0.69}, "C2": {"Vzz_1e21_V_per_m2": 0.27, "asymmetry": 0.41}, "C3": {"Vzz_1e21_V_per_m2": 2.34, "asymmetry": 0.77}, "C4": {"Vzz_1e21_V_per_m2": -3.0, "asymmetry": 0.8}, "O1": {"Vzz_1e21_V_per_m2": -11.8, "asymmetry": 0.91, "isotope": "17O", "quadrupole_coupling_size_MHz": 7.3, "highest_NQR_line_MHz": 1.96}, "O2": {"Vzz_1e21_V_per_m2": -12.2, "asymmetry": 0.85, "isotope": "17O", "quadrupole_coupling_size_MHz": 7.57, "highest_NQR_line_MHz": 2.05}, "N1": {"Vzz_1e21_V_per_m2": -5.32, "asymmetry": 0.49, "Vzz_axis": "at 90° to the line to its nearest atom, an H", "isotope": "14N", "quadrupole_coupling_size_MHz": 2.63, "highest_NQR_line_MHz": 2.29}, "N2": {"Vzz_1e21_V_per_m2": -5.99, "asymmetry": 0.64, "Vzz_axis": "at 60° to its shortest bond (to C)", "isotope": "14N", "quadrupole_coupling_size_MHz": 2.96, "highest_NQR_line_MHz": 2.7}, "H1": {"Vzz_1e21_V_per_m2": 2.64, "asymmetry": 0.19, "isotope": "2H", "quadrupole_coupling_size_MHz": 0.183, "highest_NQR_line_MHz": 0.146}, "H2": {"Vzz_1e21_V_per_m2": 3.0, "asymmetry": 0.11, "isotope": "2H", "quadrupole_coupling_size_MHz": 0.207, "highest_NQR_line_MHz": 0.161}, "S": {"Vzz_1e21_V_per_m2": 19.2, "asymmetry": 0.3, "isotope": "33S", "quadrupole_coupling_size_MHz": 32.2, "highest_NQR_line_MHz": 16.3}}}, "structure": {"cell": {"a": 3.756, "b": 12.748, "c": 15.081, "beta": 98.45}, "sites": [["Tl", "4e", 0.0665, 0.1721, 0.0581], ["Tl", "4e", 0.0719, 0.0971, 0.3996], ["C", "4e", 0.4115, 0.5241, 0.2961], ["C", "4e", 0.4342, 0.0515, 0.8644], ["C", "4e", 0.4466, 0.6033, 0.8044], ["C", "4e", 0.4854, 0.6561, 0.6527], ["O", "4e", 0.3262, 0.6198, 0.3072], ["O", "4e", 0.4578, 0.7305, 0.5966], ["N", "4e", 0.4328, 0.6786, 0.7402], ["N", "4e", 0.4844, 0.0042, 0.7123], ["H", "4e", 0.3872, 0.7556, 0.7566], ["H", "4e", 0.3753, 0.0306, 0.9302], ["S", "4e", 0.3775, 0.638, 0.9113]], "relaxed_in": "r²SCAN+rVV10", "starting_structure": "a measured one from the Crystallography Open Database"}, "ground_state": {"method": "r²SCAN+rVV10", "program": "dft", "energy_above_hull_meV_per_atom": 117, "magnetic_order": "none"}, "notes_on_the_results": {"notes": ["By Löwdin's projections, N1's p orbital along the axis of Vzz holds 1.53 electrons, and the two across it 1.25 each on average; N2's p orbital along the axis of Vzz holds 1.51 electrons, and the two across it 1.23 each on average. These counts move charge from anions to cations, so they compare only between sites with like neighbours, and to about 0.03 electron. In our tests such counts followed large changes of a gradient, but not always those of about 10%.", "Where the asymmetry is near 1, Vzz's sign and axis say little.", "The remaining notes are on the crystal's structure and ground state.", "The ground state's band edges weren't searched for again with spin–orbit coupling, so its gap with that may be too wide."]}, "run_times": {"this_property": ["r²SCAN+rVV10 single point with electric field gradients (52 atoms, 56 k-points): 27 s on 16 vCPUs (AMD EPYC).", "r²SCAN+rVV10 single point (52 atoms, 56 k-points): 38 s on 16 vCPUs (AMD EPYC).", "Together these used 17 vCPU-minutes."]}}